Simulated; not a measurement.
{"formula": "Sc8RhSn2", "space_group": "Immm", "property": "magnetic ground state among collinear orders", "method": {"name": "r²SCAN", "program": "dft", "known_error": "On metals with no moment on V to Ni or in an f shell in our tests, it told rightly whether a magnet has a net moment or is an antiferromagnet in 4 of 7, gave moments to 7 of 18 that have no magnetic order, and made weak magnets' moments several times too large. Its competing phases and elements may have used any of our builds. Put on one zero, their energies agreed within 0.13 meV per atom in nine of ten, but about one magnetic run in fifty ended in another state."}, "notes": ["The moments are spins alone, and a site's is that within a sphere whose radius is about 0.4 of its atom's shortest bond.", "A label such as Sc1 counts that element's sites, in the structure's order.", "The values with spin–orbit coupling rest on a further run, with no atom moved and the spins started along c. All the others leave it out.", "The polarisation is averaged over about 0.1 eV.", "r²SCAN can give a metal moments that are too large, or that the real one lacks, and can choose the wrong order."], "caution": "Some of these results are doubtful; see the notes after them.", "values": {"magnetic_order": "ferromagnetic", "kind_of_order_is_decided_in_this_method": true, "net_moment_μB_per_formula_unit": 5.25, "magnetisation_T": 0.25, "site_moments_μB": {"Sc1": 0.39, "Sc2": 0.68, "Sc3": 0.29, "Rh": -0.05, "Sn": -0.09}, "spin_polarisation_at_fermi_level_percent": 14, "with_spin_orbit": {"sizes_of_spin_moments_μB": {"Sc": {"from": 0.29, "to": 0.68}}, "net_spin_moment_μB_per_formula_unit": 5.18}, "without_it_on_the_same_k_points": {"sizes_of_spin_moments_μB": {"Sc": {"from": 0.29, "to": 0.68}}, "net_spin_moment_μB_per_formula_unit": 5.17}, "list_of_orders": [{"order": "parallel spins", "energy_meV_per_magnetic_atom": 0}, {"order": "spins opposed in none of the Sc1–Sc2 pairs at 3.20 Å, half of the Sc2–Sc2 pairs at 4.56 Å and all of the Sc1–Sc1 pairs at 5.06 Å (0.3 to 0.6 μB on only half of the Sc)", "energy_meV_per_magnetic_atom": 11.3}, {"order": "spins opposed in half of the Sc2–Sc2 pairs at 4.56 Å (0.5 μB on only 1/4 of the Sc)", "energy_meV_per_magnetic_atom": 22}]}, "structure": {"cell": {"a": 5.064, "b": 6.564, "c": 14.759}, "sites": [["Sc", "4g", 0, 0.2518, 0], ["Sc", "4i", 0, 0, 0.1857], ["Sc", "8l", 0, 0.2414, 0.3696], ["Rh", "2b", 0, 0.5, 0.5], ["Sn", "4j", 0.5, 0, 0.3144]], "relaxed_in": "r²SCAN", "starting_structure": "a calculated one from the Alexandria database"}, "ground_state": {"method": "r²SCAN", "program": "dft", "energy_above_hull_meV_per_atom": 77}, "notes_on_the_results": {"notes": ["By their coarse meshes of k-points, the list's energies can be several meV off.", "This is the lowest state found from 20 collinear starts. The list's distances and energies, per magnetic atom, are from rougher runs with fewer k-points, on the structure relaxed from parallel spins. With the two compared states relaxed and with the full k-points, the best other state lies 6.5 meV per magnetic atom higher. The list leaves out further states, from +25 up. The atoms that count as magnetic here are half of the Sc."]}}